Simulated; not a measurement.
{"formula": "NbCoGa", "space_group": "P-62m", "property": "plasma frequency and Fermi velocity", "method": {"name": "r²SCAN", "program": "The DFT code and BoltzTraP2 26.3.1", "known_error": "In our tests on 28 metals, its plasma frequencies missed the measured ones by 13% in the median and were mostly too high, most of all in the magnets Fe and FeSn, at 1.7 and 2.6 times the measured."}, "notes": ["BoltzTraP2 interpolated the bands from 880 irreducible k-points. The sums over the Fermi surface are at 300 K, without spin–orbit coupling. The plasma frequency is Drude's, unscreened. All electrons are taken to have one mean free path λ, which isn't calculated. Correlations that make electrons heavier are left out.", "These are the figures of the magnetic order that is given, and can change much with that order.", "The remaining notes are on the crystal's structure and ground state.", "r²SCAN puts the magnetic metals Cr, Fe and Co too low in energy beside many of their compounds, so one that has been made can seem unstable, most of all where that element is among its competing phases.", "r²SCAN can give a metal moments that are too large, or that the real one lacks, and can choose the wrong order."], "caution": "Some of these results are doubtful; see the notes after them.", "structure": {"cell": {"a": 6.924, "c": 3.061}, "sites": [["Nb", "3f", 0.3866, 0, 0], ["Co", "1a", 0, 0, 0], ["Co", "2d", "1/3", "2/3", 0.5], ["Ga", "3g", 0.7245, 0, 0.5]], "relaxed_in": "r²SCAN", "starting_structure": "a calculated one from the Alexandria database"}, "values": {"plasma_frequency_eV": 0.62, "rms_fermi_velocity_1e5_m_per_s": 2.16, "resistivity_times_mean_free_path_1e-16_ohm_m2": 298, "lowest_plasma_frequency_eV": 0.57, "highest_plasma_frequency_eV": 0.64, "resistivity_times_mean_free_path_along_best_axis_1e-16_ohm_m2": 278, "resistivity_times_mean_free_path_along_worst_axis_1e-16_ohm_m2": 348, "spin_polarisation_of_current_percent": 27}, "ground_state": {"method": "r²SCAN", "program": "dft", "energy_above_hull_meV_per_atom": 56, "magnetic_order": "ferromagnetic"}, "notes_on_the_results": {"notes": ["The plasma frequency is 0.64 eV in the ab plane and 0.57 along c, with a root mean square of 0.62.", "The resistivity times λ is 278 × 10⁻¹⁶ Ω m² in the ab plane and 348 along c, with a harmonic mean of 298.", "The mean plasma frequency is 0.49 eV for the majority spin and 0.37 eV for the minority spin, which add in squares. In these sums the two spins have 0.03 and 0.02 states per eV and atom, with root-mean-square velocities of 2.15 and 2.17 × 10⁵ m/s. With one relaxation time, the current's spin polarisation is 27%, in favour of the majority spin.", "In this method it has few carriers, whose number rests on a slight overlap of the bands, so these figures are only rough."]}, "run_times": {"this_property": ["r²SCAN single point with band energies, 8 runs (9 atoms, 784 k-points, spin-polarised): from 16 s (bands at 64 k-points) to 51 s (bands at 320 k-points) on 16 vCPUs (AMD EPYC), summing to 4.4 min.", "BoltzTraP2, band interpolation and Boltzmann transport, 4 runs (9 atoms, 11 bands): from 3 s (64 irreducible k-points) to 10 s (880 irreducible k-points) on 4 vCPUs (AMD EPYC), summing to 23 s.", "Together these used 71 vCPU-minutes."]}}